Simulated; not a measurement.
{"formula": "Sr3La3YTe8", "space_group": "R-3m", "property": "optical response and colour of a metal", "method": {"name": "r²SCAN+rVV10", "program": "dft", "known_error": "In our tests on 21 metals, its reflectance near 633 nm missed the measured one by 4 percentage points in the median, but by 19 to 28 in copper, TiN and AuAl₂, and in an earlier test by 38 in VN."}, "notes": ["The spectrum is that of independent particles, without local fields or spin–orbit coupling. The free electrons' damping isn't calculated, but taken as 0.1 eV. The transitions between bands are smeared by 0.1 eV, and their lifetimes, which would smooth peaks and dips, are left out.", "A reflectance is a flat surface's at normal incidence, and the colour is that of its mirror reflection in daylight. They and ε are means over polarisations. The film is free-standing and has that mean ε, and the sunlight is AM1.5G. The sphere is far smaller than the wavelength, and a value for a range is a mean over photon energy.", "r²SCAN+rVV10 misplaces the f levels of La, so the transitions from or to them are unreliable.", "The lowest plasmon is taken as the first energy at which ε₁ rises through zero with an ε₂ under 2, or under 5 if that zero is sharp. The strongest peak of energy loss can lie far higher."], "values": {"unscreened_plasma_energy_of_free_electrons_eV": 2.65, "least_unscreened_plasma_energy_over_polarisations_eV": 2.57, "polarisation_of_plasmon_and_onset": "none, as they are those of the mean ε", "lowest_plasmon_eV": 1.05, "interband_onset_eV": null, "width_of_clear_window_above_plasmon_eV": 0.28, "reflectance_percent": {"450 nm": 30, "550 nm": 20, "633 nm": 15, "650 nm": 14}, "permittivity_at_633_nm": {"ε1": 5.2, "ε2": 0.45}, "interband_ε2": {"0.5 eV": 5.1, "0.75 eV": 1.3, "1 eV": 0.7, "1.25 eV": 0.74, "1.5 eV": 1.6, "2 eV": 0.33, "3 eV": 7.1, "5 eV": 7.7}, "colour_CIELAB": {"L*": 51, "a*": 1, "b*": -16, "C*": 16}, "sunlight_absorbed_by_an_opaque_piece_percent": 75, "daylight_through_a_10_nm_film_percent": 86, "width_of_hyperbolic_range_eV": 0.0, "absorption_of_a_small_sphere_in_water_um2_per_um3": {"400 to 700 nm": 3.6, "700 to 1350 nm": 7.2}, "mean_interband_ε2_from_800_to_2500_nm": 1.6}, "structure": {"cell": {"a": 9.127, "c": 22.924}, "sites": [["Sr", "9d", 0.5, 0, 0.5], ["La", "9e", 0.5, 0, 0], ["Y", "3a", 0, 0, 0], ["Te", "6c", 0, 0, 0.2511], ["Te", "18h", 0.1622, 0.8378, 0.079]], "relaxed_in": "r²SCAN+rVV10", "starting_structure": "a calculated one from the Alexandria database"}, "ground_state": {"method": "r²SCAN+rVV10", "program": "dft", "energy_above_hull_meV_per_atom": 35, "magnetic_order": "none"}, "notes_on_the_results": {"notes": ["The free electrons' plasma energy is 2.65 eV (2.7 across c and 2.6 along c). With the transitions between bands, the lowest plasmon lies at 1.05 eV, where the mean ε₁ rises through zero and ε₂, with the free electrons' part, is 1.3. By axis, the lowest plasmons are: 1.05 eV across c and 1.03 eV along c.", "Up to 8 eV, the mean ε₂ of the transitions between bands has local peaks of 1.6 at 1.5 eV, 6.8 at 3.0 eV and 9.3 at 5.3 eV. It is already over 1 at 0.3 eV, the lowest energy that is looked at, so no onset is given. But it falls under 1 higher up. Counting only energies below 5 eV, it stays there longest from 1.72 eV, and that stretch ends at 2.64 eV. It stays under 1 from the plasmon up to 1.33 eV, which is a clear window of 0.28 eV.", "At 633 nm, depending on the polarisation, it reflects 14% across c and 17% along c, a contrast of 3 points.", "Between 0.5 and 5 eV, a small sphere of it in water absorbs with its most prominent peak at 0.88 eV, where its cross-section for each volume is 46 μm² per μm³ and ε is −3.5 + 1.9i for the polarisation that absorbs most. The sphere's plasmon needs ε₁ near −3.5 and a small ε₂.", "From 5.94 eV to 6.10 eV, ε₁ is negative for one polarisation and positive for another. But to count as hyperbolic it has to be larger in size than ε₂ in both, and no such range is 0.05 eV wide. Within that stretch it comes nearest at 6.03 eV, where ε is −0.57 + 8.4i across c and 0.55 + 8.7i along c.", "The remaining notes are on the crystal's structure and ground state.", "The ground state's Fermi level lies about 0.7 eV above a gap of about 1.4 eV, with 2 electrons between them for every 15 atoms."]}, "run_times": {"this_property": ["r²SCAN+rVV10 single point with independent-particle optics (15 atoms, 5×5×5 k-mesh, 304 bands, k·p interpolation between the k-points): 82 s on 16 vCPUs (AMD EPYC)."]}}